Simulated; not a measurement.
{"formula": "Tl3PbCl5", "space_group": "P4_1", "property": "infrared spectrum", "method": {"name": "r²SCAN+rVV10, from the harmonic vibrations at Γ and the Born charges, with the response to a field in r²SCAN", "program": "dft", "known_error": "In our tests of r²SCAN on 200 measured infrared and Raman lines of 41 crystals, half of the frequencies were within 1.6% and nine in ten within 7%, soft ones worst, but no intensity was compared with a measurement."}, "notes": ["By symmetry, the optical modes are 27B, seen in Raman spectra alone; and 26A + 26E, seen in both Raman and infrared spectra.", "Only a few kinds of bond are examined in naming a mode's motion, so it may also stretch others.", "The lines are at their harmonic, transverse frequencies. Stability away from Γ wasn't calculated. Intensities are areas, averaged over directions and for a mole of the formula as it's written. A relative one has the largest as 100, and is null where symmetry forbids the line. Brackets give the direction of the field that is absorbed. Only the main shares of the kinetic energy are given.", "r²SCAN can greatly overstate the polar distortion of a salt of Pb or Bi, and the frequencies and the static permittivity may then be well off.", "The values leave out spin–orbit coupling.", "The remaining notes are on the crystal's structure and ground state.", "Without spin–orbit coupling, the gap in r²SCAN+rVV10 of a halide of Tl or Pb is typically about 10% too narrow.", "With spin–orbit coupling a gap in r²SCAN+rVV10 is usually too narrow, so it needn't be nearer the real one than the gap without."], "caution": "Some of these results are doubtful; see the notes after them.", "structure": {"cell": {"a": 8.372, "c": 14.654}, "sites": [["Tl", "4a", -0.0007, 0.1819, 0], ["Tl", "4a", 0.1245, 0.3194, 0.5804], ["Tl", "4a", 0.1835, 0.3679, 0.2694], ["Pb", "4a", 0.2975, 0.5025, 0.8446], ["Cl", "4a", 0.0154, 0.3348, 0.7988], ["Cl", "4a", 0.0385, 0.8055, 0.9018], ["Cl", "4a", 0.1762, 0.6515, 0.6716], ["Cl", "4a", 0.1914, 0.4846, 0.0526], ["Cl", "4a", 0.3664, 0.5182, 0.4555]], "relaxed_in": "r²SCAN+rVV10", "starting_structure": "a measured one from the Crystallography Open Database"}, "values": {"infrared_active_lines": 52, "strongest_line_cm-1": 96, "its_intensity_km_per_mol": 321, "total_intensity_km_per_mol": 1845, "highest_polar_longitudinal_frequency_cm-1": 204, "lines": [{"frequency_cm-1": 16, "symmetry": "B", "relative_intensity": null, "raman_active": true, "kinetic_energy": "Tl 64%, Pb 24%"}, {"frequency_cm-1": 19, "symmetry": "A (∥ c)", "relative_intensity": 0, "raman_active": true, "kinetic_energy": "Tl 52%, Pb 37%"}, {"frequency_cm-1": 22, "symmetry": "E (⊥ c)", "relative_intensity": 5, "raman_active": true, "kinetic_energy": "Tl 65%, Pb 21%"}, {"frequency_cm-1": 24, "symmetry": "B", "relative_intensity": null, "raman_active": true, "kinetic_energy": "Tl 69%, Pb 23%"}, {"frequency_cm-1": 26, "symmetry": "A (∥ c)", "relative_intensity": 4, "raman_active": true, "kinetic_energy": "Tl 61%, Pb 33%"}, {"frequency_cm-1": 28, "symmetry": "A (∥ c)", "relative_intensity": 4, "raman_active": true, "kinetic_energy": "Tl 71%, Pb 23%"}, {"frequency_cm-1": 28, "symmetry": "B", "relative_intensity": null, "raman_active": true, "kinetic_energy": "Tl 83%"}, {"frequency_cm-1": 30, "symmetry": "E (⊥ c)", "relative_intensity": 5, "raman_active": true, "kinetic_energy": "Tl 86%"}, {"frequency_cm-1": 33, "symmetry": "B", "relative_intensity": null, "raman_active": true, "kinetic_energy": "Tl 85%"}, {"frequency_cm-1": 33, "symmetry": "E (⊥ c)", "relative_intensity": 3, "raman_active": true, "kinetic_energy": "Tl 79%"}, {"frequency_cm-1": 33, "symmetry": "A (∥ c)", "relative_intensity": 1, "raman_active": true, "kinetic_energy": "Tl 84%"}, {"frequency_cm-1": 35, "symmetry": "B", "relative_intensity": null, "raman_active": true, "kinetic_energy": "Tl 82%"}, {"frequency_cm-1": 36, "symmetry": "A (∥ c)", "relative_intensity": 1, "raman_active": true, "kinetic_energy": "Tl 82%"}, {"frequency_cm-1": 37, "symmetry": "B", "relative_intensity": null, "raman_active": true, "kinetic_energy": "Tl 68%, Pb 26%"}, {"frequency_cm-1": 37, "symmetry": "A (∥ c)", "relative_intensity": 0, "raman_active": true, "kinetic_energy": "Tl 74%, Pb 21%"}, {"frequency_cm-1": 37, "symmetry": "E (⊥ c)", "relative_intensity": 1, "raman_active": true, "kinetic_energy": "Tl 85%"}, {"frequency_cm-1": 38, "symmetry": "E (⊥ c)", "relative_intensity": 0, "raman_active": true, "kinetic_energy": "Tl 69%, Pb 29%"}, {"frequency_cm-1": 39, "symmetry": "B", "relative_intensity": null, "raman_active": true, "kinetic_energy": "Tl 83%"}, {"frequency_cm-1": 40, "symmetry": "E (⊥ c)", "relative_intensity": 1, "raman_active": true, "kinetic_energy": "Tl 72%, Pb 20%"}, {"frequency_cm-1": 40, "symmetry": "A (∥ c)", "relative_intensity": 0, "raman_active": true, "kinetic_energy": "Tl 83%"}, {"frequency_cm-1": 44, "symmetry": "E (⊥ c)", "relative_intensity": 0, "raman_active": true, "kinetic_energy": "Tl 86%"}, {"frequency_cm-1": 47, "symmetry": "A (∥ c)", "relative_intensity": 0, "raman_active": true, "kinetic_energy": "Tl 65%, Cl 21%"}, {"frequency_cm-1": 48, "symmetry": "E (⊥ c)", "relative_intensity": 2, "raman_active": true, "kinetic_energy": "Tl 79%"}, {"frequency_cm-1": 48, "symmetry": "B", "relative_intensity": null, "raman_active": true, "kinetic_energy": "Tl 82%"}, {"frequency_cm-1": 50, "symmetry": "A (∥ c)", "relative_intensity": 0, "raman_active": true, "kinetic_energy": "Tl 72%, Pb 22%"}, {"frequency_cm-1": 53, "symmetry": "B", "relative_intensity": null, "raman_active": true, "kinetic_energy": "Tl 76%, Pb 18%"}, {"frequency_cm-1": 54, "symmetry": "E (⊥ c)", "relative_intensity": 0, "raman_active": true, "kinetic_energy": "Tl 48%, Pb 39%"}, {"frequency_cm-1": 58, "symmetry": "B", "relative_intensity": null, "raman_active": true, "kinetic_energy": "Cl 58%, Tl 36%"}, {"frequency_cm-1": 60, "symmetry": "E (⊥ c)", "relative_intensity": 81, "raman_active": true, "kinetic_energy": "Cl 52%, Tl 37%"}, {"frequency_cm-1": 61, "symmetry": "A (∥ c)", "relative_intensity": 31, "raman_active": true, "kinetic_energy": "Tl 45%, Pb 32%, Cl 23%"}, {"frequency_cm-1": 63, "symmetry": "B", "relative_intensity": null, "raman_active": true, "kinetic_energy": "Cl 40%, Tl 36%, Pb 24%"}, {"frequency_cm-1": 64, "symmetry": "A (∥ c)", "relative_intensity": 2, "raman_active": true, "kinetic_energy": "Tl 50%, Cl 43%"}, {"frequency_cm-1": 65, "symmetry": "B", "relative_intensity": null, "raman_active": true, "kinetic_energy": "Tl 51%, Pb 27%, Cl 22%"}, {"frequency_cm-1": 65, "symmetry": "E (⊥ c)", "relative_intensity": 11, "raman_active": true, "kinetic_energy": "Tl 43%, Cl 36%, Pb 21%"}, {"frequency_cm-1": 69, "symmetry": "A (∥ c)", "relative_intensity": 32, "raman_active": true, "kinetic_energy": "Cl 57%, Tl 37%"}, {"frequency_cm-1": 71, "symmetry": "E (⊥ c)", "relative_intensity": 2, "raman_active": true, "kinetic_energy": "Tl 39%, Pb 31%, Cl 30%"}, {"frequency_cm-1": 71, "symmetry": "A (∥ c)", "relative_intensity": 20, "raman_active": true, "kinetic_energy": "Cl 75%, Tl 16%"}, {"frequency_cm-1": 75, "symmetry": "B", "relative_intensity": null, "raman_active": true, "kinetic_energy": "Cl 71%, Tl 21%"}, {"frequency_cm-1": 79, "symmetry": "E (⊥ c)", "relative_intensity": 11, "raman_active": true, "kinetic_energy": "Cl 76%"}, {"frequency_cm-1": 81, "symmetry": "B", "relative_intensity": null, "raman_active": true, "kinetic_energy": "Cl 38%, Pb 38%, Tl 24%"}, {"frequency_cm-1": 86, "symmetry": "A (∥ c)", "relative_intensity": 67, "raman_active": true, "kinetic_energy": "Cl 74%"}, {"frequency_cm-1": 91, "symmetry": "B", "relative_intensity": null, "raman_active": true, "kinetic_energy": "Cl 60%, Pb 30%", "motion": "stretches Pb–Cl"}, {"frequency_cm-1": 91, "symmetry": "A (∥ c)", "relative_intensity": 0, "raman_active": true, "kinetic_energy": "Cl 86%", "motion": "stretches Pb–Cl"}, {"frequency_cm-1": 96, "symmetry": "E (⊥ c)", "relative_intensity": 100, "raman_active": true, "kinetic_energy": "Cl 91%", "motion": "stretches Pb–Cl"}, {"frequency_cm-1": 96, "symmetry": "B", "relative_intensity": null, "raman_active": true, "kinetic_energy": "Cl 91%", "motion": "stretches Pb–Cl"}, {"frequency_cm-1": 98, "symmetry": "E (⊥ c)", "relative_intensity": 34, "raman_active": true, "kinetic_energy": "Cl 89%"}, {"frequency_cm-1": 99, "symmetry": "A (∥ c)", "relative_intensity": 3, "raman_active": true, "kinetic_energy": "Cl 92%", "motion": "stretches Pb–Cl"}, {"frequency_cm-1": 110, "symmetry": "E (⊥ c)", "relative_intensity": 17, "raman_active": true, "kinetic_energy": "Cl 84%"}, {"frequency_cm-1": 111, "symmetry": "B", "relative_intensity": null, "raman_active": true, "kinetic_energy": "Cl 93%"}, {"frequency_cm-1": 111, "symmetry": "A (∥ c)", "relative_intensity": 10, "raman_active": true, "kinetic_energy": "Cl 85%", "motion": "stretches Pb–Cl"}, {"frequency_cm-1": 115, "symmetry": "E (⊥ c)", "relative_intensity": 46, "raman_active": true, "kinetic_energy": "Cl 96%"}, {"frequency_cm-1": 117, "symmetry": "B", "relative_intensity": null, "raman_active": true, "kinetic_energy": "Cl 96%"}, {"frequency_cm-1": 117, "symmetry": "A (∥ c)", "relative_intensity": 2, "raman_active": true, "kinetic_energy": "Cl 96%"}, {"frequency_cm-1": 119, "symmetry": "E (⊥ c)", "relative_intensity": 22, "raman_active": true, "kinetic_energy": "Cl 94%"}, {"frequency_cm-1": 122, "symmetry": "B", "relative_intensity": null, "raman_active": true, "kinetic_energy": "Cl 94%", "motion": "stretches Pb–Cl"}, {"frequency_cm-1": 123, "symmetry": "A (∥ c)", "relative_intensity": 0, "raman_active": true, "kinetic_energy": "Cl 98%"}, {"frequency_cm-1": 126, "symmetry": "E (⊥ c)", "relative_intensity": 3, "raman_active": true, "kinetic_energy": "Cl 97%"}, {"frequency_cm-1": 129, "symmetry": "B", "relative_intensity": null, "raman_active": true, "kinetic_energy": "Cl 96%"}, {"frequency_cm-1": 130, "symmetry": "A (∥ c)", "relative_intensity": 2, "raman_active": true, "kinetic_energy": "Cl 96%"}, {"frequency_cm-1": 134, "symmetry": "E (⊥ c)", "relative_intensity": 8, "raman_active": true, "kinetic_energy": "Cl 96%"}, {"frequency_cm-1": 135, "symmetry": "B", "relative_intensity": null, "raman_active": true, "kinetic_energy": "Cl 91%", "motion": "stretches Pb–Cl"}, {"frequency_cm-1": 139, "symmetry": "A (∥ c)", "relative_intensity": 3, "raman_active": true, "kinetic_energy": "Cl 98%"}, {"frequency_cm-1": 140, "symmetry": "B", "relative_intensity": null, "raman_active": true, "kinetic_energy": "Cl 98%"}, {"frequency_cm-1": 143, "symmetry": "A (∥ c)", "relative_intensity": 3, "raman_active": true, "kinetic_energy": "Cl 96%"}, {"frequency_cm-1": 146, "symmetry": "E (⊥ c)", "relative_intensity": 10, "raman_active": true, "kinetic_energy": "Cl 97%"}, {"frequency_cm-1": 147, "symmetry": "B", "relative_intensity": null, "raman_active": true, "kinetic_energy": "Cl 98%"}, {"frequency_cm-1": 149, "symmetry": "E (⊥ c)", "relative_intensity": 5, "raman_active": true, "kinetic_energy": "Cl 97%", "motion": "stretches Pb–Cl"}, {"frequency_cm-1": 151, "symmetry": "A (∥ c)", "relative_intensity": 1, "raman_active": true, "kinetic_energy": "Cl 98%", "motion": "stretches Pb–Cl"}, {"frequency_cm-1": 158, "symmetry": "E (⊥ c)", "relative_intensity": 2, "raman_active": true, "kinetic_energy": "Cl 97%"}, {"frequency_cm-1": 161, "symmetry": "B", "relative_intensity": null, "raman_active": true, "kinetic_energy": "Cl 97%", "motion": "stretches Pb–Cl"}, {"frequency_cm-1": 167, "symmetry": "B", "relative_intensity": null, "raman_active": true, "kinetic_energy": "Cl 98%"}, {"frequency_cm-1": 167, "symmetry": "A (∥ c)", "relative_intensity": 5, "raman_active": true, "kinetic_energy": "Cl 95%", "motion": "stretches Pb–Cl"}, {"frequency_cm-1": 172, "symmetry": "B", "relative_intensity": null, "raman_active": true, "kinetic_energy": "Cl 99%"}, {"frequency_cm-1": 173, "symmetry": "E (⊥ c)", "relative_intensity": 0, "raman_active": true, "kinetic_energy": "Cl 95%"}, {"frequency_cm-1": 185, "symmetry": "E (⊥ c)", "relative_intensity": 5, "raman_active": true, "kinetic_energy": "Cl 97%"}, {"frequency_cm-1": 188, "symmetry": "A (∥ c)", "relative_intensity": 0, "raman_active": true, "kinetic_energy": "Cl 99%"}, {"frequency_cm-1": 195, "symmetry": "B", "relative_intensity": null, "raman_active": true, "kinetic_energy": "Cl 97%", "motion": "stretches Pb–Cl"}, {"frequency_cm-1": 197, "symmetry": "A (∥ c)", "relative_intensity": 4, "raman_active": true, "kinetic_energy": "Cl 98%", "motion": "stretches Pb–Cl"}, {"frequency_cm-1": 198, "symmetry": "E (⊥ c)", "relative_intensity": 4, "raman_active": true, "kinetic_energy": "Cl 94%", "motion": "stretches Pb–Cl"}]}, "ground_state": {"method": "r²SCAN+rVV10", "program": "dft", "energy_above_hull_meV_per_atom": 5, "magnetic_order": "none"}, "notes_on_the_results": {"notes": ["The second strongest line, at 60 cm⁻¹, is 81% as strong as the strongest, so a small error could make them change places.", "The Born charges, as means over directions and each element's atoms, are 1.96 for Tl, 3.51 for Pb and −1.88 for Cl. A line's dipole needn't follow from the mean Born charges, since their principal values run from 1.58 to 2.36 for Tl and from −2.27 to −1.18 for Cl.", "The lowest vibration at Γ, at 16 cm⁻¹, is too near zero to tell whether the crystal would distort.", "The remaining notes are on the crystal's structure and ground state.", "Another structure of this formula, one from the Materials Project in space group P2_12_12_1, lies 5 meV per atom below the crystal.", "The ground state's band edges weren't searched for again with spin–orbit coupling, so its gap with that may be too wide."]}, "run_times": {"this_property": ["r²SCAN+rVV10 finite-difference Γ-point phonons with their ground state (36 atoms, 8 k-points): 7.6 min on 16 vCPUs (Intel Xeon).", "r²SCAN DFPT permittivity and Born charges with their ground state (36 atoms, 8 k-points, further k-points of its own for the field's response): 22 s on 16 vCPUs (AMD EPYC).", "Together these used 2.1 vCPU-hours."]}}